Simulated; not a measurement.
{"formula": "TaRuAs", "space_group": "F-43m", "property": "Raman spectrum", "method": {"name": "harmonic modes at Γ, from force constants, Born charges and Raman tensors by perturbation theory in r²SCAN, with Placzek's formula for a powder's areas at 532 nm and 300 K, off resonance", "program": "The DFT code, with our own scripts for the modes, their symmetries and their areas", "known_error": "In our tests on 40 insulators, half of 110 measured Raman lines were met within 1.4%, and nine in ten within 7%; the line of largest area was the one that is measured strongest in 8 of 10 crystals (whose spectra we took from memory), and no efficiency was set against a measured one."}, "notes": ["Strongest means of largest area. Widths aren't calculated, and a narrow line may stand taller.", "Only a few kinds of bond are examined in naming a mode's motion, so it may also stretch others.", "Stability away from Γ wasn't calculated.", "The values leave out spin–orbit coupling."], "caution": "Some of these results are doubtful; see the notes after them.", "values": {"lines_allowed_by_symmetry": 2, "strongest_line_cm-1": 179, "strongest_line_percent_of_area": 59, "strongest_line_efficiency_1e-9_per_cm_per_sr": 4700, "total_efficiency_1e-9_per_cm_per_sr": 8000, "lines": [{"frequency_cm-1": 179, "symmetry": "T2", "area_percent_of_strongest": 100, "kinetic_energy_and_motion": "As 54%, Ta 41%"}, {"frequency_cm-1": 244, "symmetry": "T2", "area_percent_of_strongest": 70, "kinetic_energy_and_motion": "Ru 67%, As 25%; stretches Ru–As"}], "optical_modes_by_where_symmetry_allows_them": {"Raman and infrared": "2T2"}, "mean_electronic_permittivity": 17.97}, "structure": {"cell": {"a": 5.934}, "sites": [["Ta", "4a", 0, 0, 0], ["Ru", "4c", 0.25, 0.25, 0.25], ["As", "4b", 0.5, 0.5, 0.5]], "relaxed_in": "r²SCAN", "starting_structure": "a calculated one from the Alexandria database"}, "ground_state": {"method": "r²SCAN", "program": "dft", "energy_above_hull_meV_per_atom": 0, "magnetic_order": "none"}, "notes_on_the_results": {"notes": ["The line at 244 cm⁻¹ is 70% as strong as the strongest, so the calculation's error could make them change places.", "With a least direct gap of only 1.35 eV in r²SCAN, the Raman strengths are rough, and in our test a gap of 1.2 eV gave ZnO the wrong strongest line. They grow fast as a gap narrows, so any error in the gap shows in them, and a laser of 2.33 eV that is near the real gap, or above it, gives other strengths, by resonance.", "Polar modes are given at their transverse frequencies, with only the Raman area that is scattered within about 15 cm⁻¹ of those. Their longitudinal and oblique waves scatter at other frequencies, up to 305 cm⁻¹, and are left out of the lines, the total and the shares.", "The remaining notes are on the crystal's structure and ground state.", "At its size, the gap in r²SCAN is typically 20 to 40% too narrow, by our tests, and can be under half the real one."]}, "run_times": {"this_property": ["r²SCAN DFPT Γ-point phonons, permittivity and Born charges with their ground state (3 atoms, 432 k-points, further k-points of its own for the field's response): 23 s on 4 vCPUs (AMD EPYC).", "r²SCAN DFPT Raman tensors and χ⁽²⁾ with their ground state (3 atoms, 6×6×6 k-mesh, 9×9×9 k-mesh for the density and further k-points of its own for the field's response): 33 s on 16 vCPUs (AMD EPYC).", "Together these used 10 vCPU-minutes."]}}